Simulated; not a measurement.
{"formula": "BaMg(CO3)2", "space_group": "R-3", "property": "point defect", "of": {"defect": "K on Ba's site"}, "method": {"name": "HSE06 supercell at one k-point, with the atoms held where r²SCAN left them after a search in PBEsol, and corrected for its size", "program": "VASP 6.6.1, with our DFT code for the band gap and the permittivities, and pydefect 0.10.1 for the correction", "known_error": "Only two deep acceptors' levels were checked, which were 0.06 and 0.13 eV deeper than measured; it binds localised holes less deeply than our study in r²SCAN, by up to 2 eV in the widest gaps."}, "notes": ["Charges from +1 to −1 were calculated, in a supercell of 60 atoms whose images lie 9.5 Å apart. There, at one mean-value k-point, away from Γ, VASP relaxed eight defect structures with PBEsol, and then, with r²SCAN, the best at each charge that the defect held. A relaxation stops, often at its first step in the second functional, once it is predicted to gain under 4 meV more in the first or 8 meV in the second, and that gain is counted. One that runs out of steps may have up to 50 meV left. The size correction (after Kumagai and Oba) uses a static permittivity of 9.2 to 12.8 by axis.", "Only the nearest neighbours are listed, so longer bonds may be left out.", "The remaining notes are on the crystal's structure and ground state.", "The gap in r²SCAN is typically 20 to 30% too narrow, by our tests."], "caution": "Some of these results are doubtful; see the notes after them.", "values": {"host_band_gap_eV": 6.25, "stable_charges": [0, -1], "further_charges_may_be_stable": true, "transition_levels": [{"charges": "0/-1", "above_valence_band_eV": null, "below_conduction_band_eV": null}]}, "structure": {"cell": {"a": 5.031, "c": 16.669}, "sites": [["Ba", "3a", 0, 0, 0], ["Mg", "3b", 0, 0, 0.5], ["C", "6c", 0, 0, 0.2395], ["O", "18f", 0.0408, 0.4908, 0.9083]], "relaxed_in": "r²SCAN", "starting_structure": "a calculated one from the Alexandria database"}, "ground_state": {"method": "r²SCAN", "program": "our DFT code", "energy_above_hull_meV_per_atom": 2, "magnetic_order": "none"}, "notes_on_the_results": {"notes": ["VASP then ran HSE06 on two of the defect's structures and on the perfect cell, with the atoms held. Those are the states that were stable in r²SCAN or might become so, and the hybrid hasn't tested any other charge. The valence-band top is the perfect cell's highest level, moved by r²SCAN's step from its k-point to the true top, and the gap of 6.3 eV is HSE06's by our DFT code.", "As the Fermi level rises through the gap, the defect's charge goes from 0 to −1. (0/−1) isn't settled: at a charge of 0, the study in r²SCAN, with self-interaction taken out, traps its hole, and the hybrid binds it less than that study does, and by under 0.6 eV if at all, on a structure from that study. It isn't known whether the defect can turn positive.", "Counting from the valence-band top, the study from r²SCAN's energies, in the same gap, has (0/−1) at 1.42 eV. That study's energy at a charge of 0 isn't plain r²SCAN's, whose self-interaction tends to spread a carrier. The trapped hole's energy is taken from its orbital, as calculated in the same structure without that carrier.", "At a charge of −1, it has 12 O at 2.85 to 3.20 Å and 6 C at 3.32 Å, where Ba had 12 O at 2.82 to 3.08 Å and 6 C at 3.30 Å.", "With self-interaction taken out, the study in r²SCAN traps a hole 1.42 eV from the valence-band top, at a charge of 0. Methods can differ by half an eV or more on such a carrier, even on one structure.", "These further numbers aren't settled. A state at a charge of 0 isn't counted, since a carrier is bound less than in r²SCAN with its self-interaction taken out. If it is counted, then by HSE06's own states, at 0 and −1, (0/−1) lies 0.32 eV above the valence-band top. The energy of so spread a hole depends on the cell. At its one k-point, the perfect crystal's highest filled level lies 0.13 eV below the valence-band top, and the hole gains up to 0.18 eV by exchange with itself.", "No starting structure put a second hole into the first one's distortion, so a state with two may lie lower than any here, which would deepen its level or add one.", "HSE06 often makes so wide a gap too narrow, by a few tenths of an eV or, in the widest, by over 2 eV, so levels may lie further from one edge or both than is given, and one just inside the true gap may be missed.", "Another form of this crystal is 1 meV per atom lower, so this one may be unstable to a distortion that this supercell can't hold."]}, "run_times": {"this_property": ["Our DFT code, r²SCAN single point, 2 runs (10 atoms): 4 s (81 k-points) and 7 s (320 k-points) on 4 vCPUs (Intel Xeon).", "Our DFT code, HSE06 single point (10 atoms, 50 k-points): 8 s on 16 vCPUs (AMD EPYC).", "Our DFT code, r²SCAN single point with band energies (10 atoms, 196 k-points, bands at 4 k-points): 7 s on 4 vCPUs (Intel Xeon).", "Our DFT code, r²SCAN DFPT Γ-point phonons, permittivity and Born charges with their ground state (10 atoms, 81 k-points, further k-points of its own for the field's response): 10 s on 16 vCPUs (AMD EPYC).", "pydefect, finite-size charge corrections, 14 runs: 2 to 4 s each on 4 vCPUs, summing to 38 s.", "Its runs, timed or not, include those on the perfect crystal, and the semilocal search for the defect's structures."]}}